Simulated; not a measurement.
{"formula": "BaTiO3", "space_group": "P4mm", "property": "a dopant's or impurity's charge states, levels and formation energy", "of": {"defect": "Zr on Ti's site"}, "series": ["Guests on Ti's site in BaTiO3 (P4mm)", "Zr on Ti's site in different crystals"], "results": {"r²SCAN": {"method": {"name": "r²SCAN supercell at one k-point, searched from several starting structures in PBEsol, corrected for its size, and set against HSE06's band edges, with the energies of the states that are stable or nearly so from a larger supercell of 130 atoms", "program": "VASP 6.6.1 for the supercells and the alignment of the band edges, and our DFT code for the host's permittivities, gap in HSE06 and competing phases, with our own scripts for the search, the relaxations and the size correction", "known_error": "As it's run here, against 33 measured levels of 4d and 5d metals on a site (21 in Si or Ge), this method was 0.18 eV off on average, or 14% of the gap (35% at worst), and mostly too high, where guessing mid-gap is 26% off. Any that it didn't find in the gap (5) count as at its edge. That passed our mark. The tests of the method as it's run here weren't blind: the calculation, and our rules for which values count, were refined after results on those cases had been seen, though nothing was fitted to them. Formation energies were checked only for 8 interstitial 3d metals in Si, and were 0.43 eV (16%) from measured ones on average, and mostly too low.", "formation_energies": "They are VASP's, all raised by 0.09 eV, which is our DFT code's difference from it on single points at a charge of 0, each with its own elements. That is because VASP's PAW files here are lighter."}, "values": {"host_band_gap_in_HSE06_eV": 3.31, "stable_charges": [0], "transition_levels": [], "formation_energy_with_fermi_level_at_valence_band_top_eV": {"0": 0.16}, "formation_energy_with_fermi_level_in_mid_gap_eV": 0.16, "growth_for_these_energies": {"favours_the_defect": "most", "chemical_potentials_from_elements_at_0_K_eV": {"Zr": -1.24, "Ti": -0.29}, "in_equilibrium_with": ["solid Ba₂ZrTiO₆ from the Materials Project"]}}, "bader_charges": {"method": "Bader's partition of r²SCAN's density in our DFT code, on VASP's structures and spins, in units of e. They are usually much smaller than formal charges.", "by_the_cell's_charge": {"0": {"guest": 2.61, "atom_that_it_replaces": 2.3, "nearest_neighbours": [{"element": "O", "count": 6, "mean_charge": -1.33, "in_the_perfect_crystal": -1.29}]}}}, "second_code": {"method": "Our DFT code repeated the stable states in r²SCAN as single points on VASP's structures and spins, with its own PAW files and its own energies of the elements. It then searched each for a lower electronic state, with the spin free and the atoms held. The structures, the band edges, any change in a larger supercell and any hydrogen-like estimate are taken from the first calculation, so those aren't checked. For a localised carrier only the closed shell at its structure was repeated, since its energy is taken from that.", "formation_energy_from_the_elements_in_mid_gap": {"VASP_eV": -0.88, "dft_eV": -0.79, "difference_as_percent": 9.8}, "search_by_charge": {"0": "It found no state more than 0.05 eV lower."}}}, "HSE06": {"method": {"name": "HSE06 supercell at one k-point, with the atoms relaxed from where r²SCAN left them after a search in PBEsol, and corrected for its size, with r²SCAN's changes of energy in a larger supercell of 130 atoms", "program": "Our DFT code, after the semilocal runs in VASP 6.6.1, with our own scripts for the search, the relaxations and the size correction", "known_error": "As it's run here, against 33 measured levels of 4d and 5d metals on a site (21 in Si or Ge), this method was 0.12 eV off on average, or 10% of the gap (32% at worst), and mostly too high, where guessing mid-gap is 26% off. Any that it didn't find in the gap (6) count as at its edge. That passed our mark. The tests of the method as it's run here weren't blind: the calculation, and our rules for which values count, were refined after results on those cases had been seen, though nothing was fitted to them."}, "values": {"host_band_gap_eV": 3.35, "stable_charges": null, "transition_levels": [{"charges": "+1/0", "above_valence_band_eV": null, "below_conduction_band_eV": null}]}}, "DD-RSH-CAM": {"method": {"name": "DD-RSH-CAM supercell at one k-point, with the atoms relaxed from where r²SCAN left them after a search in PBEsol, and corrected for its size, with r²SCAN's changes of energy in a larger supercell of 130 atoms", "program": "Our DFT code, after the semilocal runs in VASP 6.6.1, with our own scripts for the search, the relaxations and the size correction", "known_error": "As it's run here, against 31 measured levels of 4d and 5d metals on a site (21 in Si or Ge), this method was 0.17 eV off on average, or 13% of the gap (32% at worst), and mostly too high, where guessing mid-gap is 25% off. Any that it didn't find in the gap (6) count as at its edge. That passed our mark. It gave no value for 2 more. The tests of the method as it's run here weren't blind: the calculation, and our rules for which values count, were refined after results on those cases had been seen, though nothing was fitted to them."}, "values": {"host_band_gap_eV": 4.31, "stable_charges": null, "transition_levels": [{"charges": "+1/0", "above_valence_band_eV": null, "below_conduction_band_eV": null}]}}}, "formation_energy_from_the_elements_in_mid_gap": {"about": "The guest comes from its element at 0 K, and any atom that it replaces returns to its own, so no compound limits their chemical potentials. The Fermi level is in the middle of HSE06's gap, and each method has its own lowest charge there. The elements have r²SCAN's structures and magnetic orders in each method, but for weak moments and moves worth under 0.05 eV, and any change that r²SCAN found in a larger supercell is added in each. Unless it's noted otherwise, the r²SCAN and rev-vdW-DF2 values are VASP's, shifted by our DFT code's difference from it on single points in r²SCAN. The HSE06 value comes from the same code and supercells as its levels, with no dispersion forces. The rev-vdW-DF2 value comes from single points in VASP on r²SCAN's structures and spins, at each charge within 0.5 eV of the lowest in r²SCAN. HSE06's and rev-vdW-DF2's formation energies haven't been checked against measurements. HSE06's value rests on elemental Ti and Zr, and a hybrid is poorly suited to a metal with partly filled d bands.", "r²SCAN": {"program": "VASP, shifted towards our DFT code", "charge": 0, "energy_eV": -0.79}, "HSE06": {"program": "our DFT code", "charge": 0}, "rev-vdW-DF2": {"program": "VASP, shifted towards our DFT code", "charge": 0, "energy_eV": -0.67}}, "explaining_quantities": {"about": "These are for the first supercell, and the charges that came out stable, except those whose energy is only an estimate. Each functional relaxes from the last one's structure, and stops once it's predicted to gain under 8 meV more (16 in r²SCAN, after its first step), so distances may be a few hundredths of an Å off its own minimum, or still the last one's. One k-point can split bonds that should be equal, by as much as 6% for a soft centre in a narrow gap, and so a splitting of that size doesn't show a real distortion. A guest's move off its site may be false too. Orbitals are Kohn–Sham ones at the supercell's one k-point, which misses the band edges, and count from that functional's own valence-band top with no correction for the cell's charge, so they aren't transition levels. The nearest atoms needn't all be bonded.", "host_band_edges_on_r²SCAN's_structure_with_the_mean_potentials_aligned": {"r²SCAN": {"valence_band_top_eV": 0.0, "conduction_band_bottom_eV": 2.18}, "HSE06": {"valence_band_top_eV": -0.72, "conduction_band_bottom_eV": 2.58}}, "r²SCAN": {"moments_and_shares": "within VASP's atomic spheres", "nearest_atoms_of_the_replaced_atom_Å": {"O": [1.85, 1.99, 1.99, 1.99, 2.0, 2.27]}, "by_charge": {"+1": {"is_settled": false, "nearest_atoms_Å": {"O": [2.04, 2.06, 2.07, 2.08, 2.09, 2.21]}, "guest_off_its_site_Å": 0.07, "largest_move_of_a_host_atom_Å": 0.13, "percent_of_the_trapped_carrier_on_the_guest": 0}, "0": {"nearest_atoms_Å": {"O": [2.04, 2.07, 2.07, 2.07, 2.08, 2.2]}, "guest_off_its_site_Å": 0.07, "largest_move_of_a_host_atom_Å": 0.12, "the_cell's_moment_μB": 0, "highest_filled_orbital": {"eV": -0.27, "percent_on_the_guest": 0}, "lowest_empty_orbital": {"eV": 2.57, "percent_on_the_guest": 1}}}}, "HSE06": {"moments_and_shares": "Hirshfeld's and Voronoi's, in our DFT code", "nearest_atoms_of_the_replaced_atom_Å": {"O": [1.8, 1.98, 1.99, 2.0, 2.0]}, "by_charge": {"+1": {"is_settled": false, "nearest_atoms_Å": {"O": [2.01, 2.07, 2.08, 2.09, 2.1, 2.23]}, "guest_off_its_site_Å": 0.08, "largest_move_of_a_host_atom_Å": 0.15, "the_cell's_moment_μB": 1, "moment_on_the_guest_μB": 0.0, "highest_filled_orbital": {"eV": -0.38, "percent_on_the_guest": 0}, "lowest_empty_orbital": {"eV": 1.13, "percent_on_the_guest": 0}}, "0": {"is_settled": false, "nearest_atoms_Å": {"O": [2.01, 2.07, 2.07, 2.08, 2.09, 2.23]}, "guest_off_its_site_Å": 0.07, "largest_move_of_a_host_atom_Å": 0.14, "the_cell's_moment_μB": 0, "highest_filled_orbital": {"eV": -0.28, "percent_on_the_guest": 0}, "lowest_empty_orbital": {"eV": 3.77, "percent_on_the_guest": 2}}}}, "DD-RSH-CAM": {"moments_and_shares": "Hirshfeld's and Voronoi's, in our DFT code", "nearest_atoms_of_the_replaced_atom_Å": {"O": [1.78, 1.98, 1.99, 2.0, 2.01]}, "by_charge": {"+2": {"is_settled": false, "nearest_atoms_Å": {"O": [1.94, 1.96, 2.0, 2.04, 2.18, 2.25]}, "guest_off_its_site_Å": 0.28, "largest_move_of_a_host_atom_Å": 1.37, "the_cell's_moment_μB": 0, "highest_filled_orbital": {"eV": -0.37, "percent_on_the_guest": 0}, "lowest_empty_orbital": {"eV": 4.78, "percent_on_the_guest": 2}}, "+1": {"is_settled": false, "nearest_atoms_Å": {"O": [2.01, 2.07, 2.08, 2.09, 2.11, 2.24]}, "guest_off_its_site_Å": 0.07, "largest_move_of_a_host_atom_Å": 0.16, "the_cell's_moment_μB": 1, "moment_on_the_guest_μB": 0.0, "highest_filled_orbital": {"eV": -0.38, "percent_on_the_guest": 0}, "lowest_empty_orbital": {"eV": 2.56, "percent_on_the_guest": 0}}, "0": {"is_settled": false, "nearest_atoms_Å": {"O": [2.0, 2.07, 2.08, 2.09, 2.09, 2.24]}, "guest_off_its_site_Å": 0.07, "largest_move_of_a_host_atom_Å": 0.14, "the_cell's_moment_μB": 0, "highest_filled_orbital": {"eV": -0.28, "percent_on_the_guest": 0}, "lowest_empty_orbital": {"eV": 4.76, "percent_on_the_guest": 2}}}}}, "structure": {"host": {"relaxed_in": "r²SCAN", "relaxed_by": "our DFT code", "cell": {"a": 3.972, "c": 4.113}, "sites": [["Ba", "1a", 0, 0, 0], ["Ti", "1b", 0.5, 0.5, 0.4818], ["O", "1b", 0.5, 0.5, 0.0394], ["O", "2c", 0.5, 0, 0.5223]], "starting_structure": "a measured one from the Crystallography Open Database"}, "defect_in_r²SCAN": {"supercell_vectors_Å": [[-3.972, -7.944, -4.113], [3.972, -7.944, 4.113], [-7.944, 3.972, 4.113]], "the_16_nearest_atoms_from_the_guest_by_charge_Å": {"+1, not settled": [["O", 0.01, 0.0, -2.04], ["O", 0.01, -2.06, 0.11], ["O", 0.0, 2.07, 0.09], ["O", 2.08, 0.01, 0.09], ["O", -2.09, -0.06, 0.09], ["O", 0.01, 0.01, 2.21], ["Ba", 2.0, -1.98, -2.06], ["Ba", 1.99, 2.01, -2.06], ["Ba", -1.99, -1.99, -2.09], ["Ba", -1.99, 2.02, -2.08], ["Ba", 2.02, -1.99, 2.08], ["Ba", 2.02, 2.01, 2.07], ["Ba", -2.0, 2.01, 2.08], ["Ba", -2.02, -2.01, 2.12], ["Ti", 0.02, -3.98, -0.07], ["Ti", 3.99, 0.02, -0.07]], "0": [["O", 0.01, 0.0, -2.04], ["O", -2.06, 0.0, 0.09], ["O", 0.01, -2.07, 0.09], ["O", 0.01, 2.07, 0.09], ["O", 2.08, 0.0, 0.09], ["O", 0.01, 0.0, 2.2], ["Ba", -2.0, 1.99, -2.07], ["Ba", -2.0, -1.99, -2.08], ["Ba", 2.01, 1.99, -2.07], ["Ba", 2.0, -2.0, 2.08], ["Ba", 2.0, -2.0, -2.08], ["Ba", 2.01, 2.01, 2.08], ["Ba", -2.0, 2.01, 2.09], ["Ba", -2.01, -2.01, 2.1], ["Ti", 0.0, 4.0, -0.07], ["Ti", 0.0, -4.0, -0.07]]}}}, "notes": {"on all the methods": ["By its imaginary polar vibration the perfect crystal would distort at 0 K, and these numbers are for the undistorted form.", "Charges from +2 to −2 were calculated, in a supercell of 60 atoms whose images lie 9.8 Å apart. There, at one mean-value k-point, away from Γ, VASP relaxed 25 defect structures with PBEsol, and then, with r²SCAN, the best at each charge that the defect held. A relaxation stops, often at its first step in the second functional, once it is predicted to gain under 4 meV more in the first or 8 meV in the second (16 after its first step), and that gain is counted. One that runs out of steps may have up to 50 meV left. The size correction (after Kumagai and Oba) uses a static permittivity taken as 21 to over 200 by axis. In our DFT code's perturbation theory with r²SCAN a polar vibration is imaginary, at 130i cm⁻¹, so the crystal has no static permittivity of its own, and that vibration is taken as real and very soft. Of the structures in PBEsol, 4 began from random distortions, at a charge of 0. Where PBEsol left other forms near the best there, the lowest few were relaxed in r²SCAN too. That stage found no clearly lower state that is counted.", "An electron that might trap itself beside it wasn't sought.", "Only the nearest neighbours are listed, so longer bonds may be left out.", "Every value leaves out spin–orbit coupling, which in r²SCAN hardly changes the host's gap.", "The host was relaxed with its symmetry kept. On a coarser k-mesh that both codes took, VASP's gap with the supercell's PAW files differs from our DFT code's in HSE06 by −0.095 eV (−2.9%), and in DD-RSH-CAM by −0.104 eV (−2.4%). The conduction-band bottom is set by our DFT code's gap, so depths below it from VASP's cells would change by as much against VASP's own.", "DD-RSH-CAM's share of exact exchange comes from the electronic permittivity in r²SCAN, and wasn't made self-consistent. Fitted to the screening in the random-phase approximation on r²SCAN's bands, its inverse range is 1.45 Å⁻¹.", "The search can still miss a lower structure. In 91 settled defects of a random sample, twelve further random starting structures at each charge that they held lowered the least energy at some Fermi level by over 0.1 eV in 11, in r²SCAN's first supercell. The median of those falls was 0.4 eV (17% of the gap), and the largest 1.9 eV. Counting unstable charges too, 27 of 424 states fell by over 0.1 eV. This record's values include no such further random structures.", "To scale any error here, 0.1 eV is 3% of this crystal's gap in HSE06. The tests and other runs of ours that the methods' notes cite mostly used earlier builds of the programs."], "on r²SCAN": ["Aligned by the mean electrostatic potential, HSE06's valence-band top lies 0.73 eV below r²SCAN's, and its conduction-band bottom 0.40 eV above r²SCAN's, whose gap is 2.18 eV with the supercell's settings. Unless it is said below, a deep level stays put while those edges move, so its depth changes by that edge's shift.", "With r²SCAN, VASP also relaxed the states that are stable or nearly so in a larger supercell, of 130 atoms whose images lie 12.6 Å apart, and corrected them likewise. That changed their energies by −0.08 eV at +1 with the hole trapped and −0.01 eV at 0. The results include those changes, while the structures and the relaxation that follows a capture are the first cell's. Any other charge takes the change of the nearest one that was repeated without a trapped carrier. Counting from the valence-band top, the first cell alone gave (+1/0) at 0.17 eV. Not all of that is settled.", "At a charge of 0, it has 6 O at 2.04 to 2.20 Å, where Ti had 6 O at 1.82 to 2.29 Å. At a charge of +1 the defect has the localised hole. 55% of its orbital is on one O, with 30% in all on four more O nearby. The first O's 2 bonds to Ti, of 1.99 Å, lengthen by between 0.09 and 0.11 Å, and its 4 bonds to Ba, of 2.80 to 2.93 Å, lengthen by 0.01 Å.", "The following capture's numbers are only for information, and aren't settled, since the energy of one of its two charges isn't. At a charge of +1 the defect can capture an electron from the conduction-band bottom, which frees 3.06 eV. The atoms then move, by 1.6 amu^½ Å in mass-weighted distance, and give 0.73 eV to phonons, so the emission peaks at 2.33 eV. Of that relaxation, 0.31 eV is the correction for the cell's size, mostly for the ions' polarisation beyond it. The motion and its forces are only those within the cell. By the forces that set off that motion, the phonons' mean energy is 60 meV, and so the Huang–Rhys factor is 12. That makes the band 0.49 eV wide at half its height in the cold, and 0.54 eV at 300 K. The two states' parabolas cross 1.9 eV up, which is the classical barrier to capture without light. Any error in HSE06's gap passes into these energies.", "Where Zr has a partly filled d or f shell, its levels are less sure, since r²SCAN misplaces such a shell.", "A hole traps itself beside it by 0.25 eV, and in the perfect crystal by perhaps 0.20 eV, so the defect hardly binds it, and the energy and levels at a charge of +1 aren't counted.", "These numbers aren't settled, and are only for information. With the Fermi level at the valence-band top, the formation energy came out at 0.77 eV at a charge of +2 and −0.09 eV at +1. A localised carrier's energy is from an orbital of the distorted cell without it, and moves with its band edge from r²SCAN to HSE06. Counted from the valence-band top, the runs put the level (+1/0) at 0.25 eV.", "O₂ is taken as no richer than at 1000 K and 1 bar, and all else is at 0 K.", "In such a compound of Ti, HSE06's gap may be too wide as well as too narrow, and the levels' depths err with it. The edges' error also passes into the formation energies of charged states, and of those with a shallow or localised carrier.", "The chemical potentials rest on energies at 0 K in r²SCAN, by our DFT code, of the elements, the host and any competing phases, each relaxed within its symmetry and searched for lower magnetic states in small cells. Those phases were picked from lists of known and predicted crystals by earlier calculations and learned potentials' estimates, so one may have been missed. Unmeasured cells that seem to be only the host with a little of the guest weren't counted.", "The formation energy depends only on the difference between the two chemical potentials, and other pairs may give the same.", "The potentials depend on a compound of which our lists have no measured structure. If it isn't really so stable, the defect would usually cost less."], "on HSE06": ["Our DFT code then relaxed the perfect cell and three of the defect's structures in HSE06, on the same lattice. The perfect cell's atoms moved by up to 0.03 Å, which gained 0.16 eV, and the defect's structures were given the same moves beforehand. The valence-band top and the gap of 3.35 eV are HSE06's by our DFT code for the crystal's own cell, whose atoms were relaxed likewise, but on a k-mesh and with its symmetry kept. That widened the gap by 0.04 eV.", "The study in r²SCAN has these doubts. A hole traps itself beside it by 0.25 eV, and in the perfect crystal by perhaps 0.20 eV, so the defect hardly binds it, and the energy and levels at a charge of +1 aren't counted. The hybrid started only from its structures, so a level beside a charge of +1 isn't settled here either.", "At each structure's end our DFT code searched for a lower electronic state, with the net spin free. The atoms were held in that search, so it can miss a state that is lower only once they have moved. For the states that count it found none more than 0.03 eV lower.", "With r²SCAN, VASP also relaxed the states that are stable or nearly so in a larger supercell, of 130 atoms whose images lie 12.6 Å apart, and corrected them likewise. That changed their energies by −0.08 eV at +1 and −0.01 eV at 0. HSE06 wasn't run in that cell, and its energies at those charges are given the same changes. Any other charge takes the change of the nearest one that was repeated without a trapped carrier. Where its own hole is spread and not trapped, that state takes the change of the one without it.", "As the Fermi level rises through the gap, the defect's charge seems to go from +1 to 0. (+1/0) isn't settled, and came out 0.24 eV above the valence-band top and 3.11 eV below the conduction-band bottom. No negative state was found to be stable in the gap.", "Counting from the valence-band top, the study from r²SCAN's energies, in HSE06's gap of 3.31 eV on r²SCAN's structure, has (+1/0) at 0.25 eV. That study's energy at a charge of +1 isn't plain r²SCAN's, whose self-interaction tends to spread a carrier. The trapped hole's energy is taken from its orbital, as calculated in the same structure without that carrier. Not all of that study's levels are settled.", "At a charge of 0, it has 6 O at 2.01 to 2.23 Å, where Ti had 6 O at 1.77 to 2.34 Å. At a charge of +1, with one unpaired electron and 67% of the atoms' spin on one O, it has 6 O at 2.01 to 2.23 Å, where Ti had 6 O at 1.77 to 2.34 Å.", "At a charge of +2 it can rearrange, but the best such structure that was found misses being stable by 0.40 eV where it comes nearest: it has 6 O at 1.94 to 2.24 Å, where Ti had 6 O at 1.77 to 2.34 Å, and lies 0.3 Å off the site, and one O atom has moved 1.3 Å off its site, and two O have formed a bond of 1.46 Å.", "The defect's own relaxation in HSE06 gained 0.11 eV at +2, 0.06 eV at +1 and 0.03 eV at 0.", "The following capture's numbers are only for information, and aren't settled, since its level isn't. At a charge of +1 the defect can capture an electron from the conduction-band bottom, which frees 3.11 eV. The atoms then move, by 2.0 amu^½ Å in mass-weighted distance, and give 0.85 eV to phonons, so the emission peaks at 2.26 eV. Of that relaxation, 0.19 eV is the correction for the cell's size, mostly for the ions' polarisation beyond it. The motion and its forces are only those within the cell. By the forces that set off that motion, the phonons' mean energy is 59 meV, and so the Huang–Rhys factor is 15. That makes the band 0.53 eV wide at half its height in the cold, and 0.58 eV at 300 K. The two states' parabolas cross 1.5 eV up, which is the classical barrier to capture without light. Any error in HSE06's gap passes into these energies.", "Where Zr has a partly filled d or f shell, its levels are less sure, since its starting structures and spins come from semilocal functionals, and a hybrid too can misplace such a shell.", "In such a compound of Ti, HSE06's gap may be too wide as well as too narrow, and the levels' depths err with it.", "The search can miss holes that are trapped on separate anions, and the hybrid was given a further start for them only where its notes say so, on one choice of atoms. So a state with several holes may lie lower than any here, by some tenths of an eV or more, which would move or add levels on the valence band's side."], "on DD-RSH-CAM": ["Our DFT code then relaxed the perfect cell and three of the defect's structures in DD-RSH-CAM, on the same lattice. The perfect cell's atoms moved by up to 0.04 Å, which gained 0.24 eV, and the defect's structures were given the same moves beforehand. The valence-band top and the gap of 4.31 eV are DD-RSH-CAM's by our DFT code for the crystal's own cell, whose atoms were relaxed likewise, but on a k-mesh and with its symmetry kept. That widened the gap by 0.05 eV. DD-RSH-CAM's share of exact exchange falls from 100% at short range to 18% at long range, which is the inverse of the crystal's electronic permittivity, and is half way between at 0.3 Å. Where a band edge is made of d levels whose shell isn't full, DD-RSH-CAM's gap can be far too wide: by 1 to 3 eV in the monoxides from MnO to NiO (Liu et al., 2020, J. Phys.: Condens. Matter 32, 015502). In our tests it is 0.7 eV too wide in TiO₂, whose shell is empty, and in LiCoO₂, whose cobalt has no moment, it is 6.5 eV where HSE06 gives 4.2.", "The study in r²SCAN has these doubts. A hole traps itself beside it by 0.25 eV, and in the perfect crystal by perhaps 0.20 eV, so the defect hardly binds it, and the energy and levels at a charge of +1 aren't counted. The hybrid started only from its structures, so a level beside a charge of +1 isn't settled here either.", "At a charge of +2, some of the holes are in a bond between the host's own O atoms. In DD-RSH-CAM the lowest such bond that we found in the perfect crystal, calculated likewise, has its own level (+2/0) 1.06 eV above the valence-band top. The defect's state in DD-RSH-CAM lies 1.13 eV higher than it would with such holes in such bonds far away (by that bond's energy in the first supercell), so they are taken as the host's, and that method counts no charge from +2 up. Whether a charge more positive than +1 is stable isn't known.", "At each structure's end our DFT code searched for a lower electronic state, with the net spin free. The atoms were held in that search, so it can miss a state that is lower only once they have moved. For the states that count it found none more than 0.03 eV lower.", "With r²SCAN, VASP also relaxed the states that are stable or nearly so in a larger supercell, of 130 atoms whose images lie 12.6 Å apart, and corrected them likewise. That changed their energies by −0.08 eV at +1 and −0.01 eV at 0. DD-RSH-CAM wasn't run in that cell, and its energies at those charges are given the same changes. Any other charge takes the change of the nearest one that was repeated without a trapped carrier. Where its own hole is spread and not trapped, that state takes the change of the one without it.", "As the Fermi level rises through the gap, the defect's charge seems to go from +2 to +1, then 0. (+2/+1) isn't settled, and came out 0.02 eV above the valence-band top and 4.30 eV below the conduction-band bottom. (+1/0) isn't settled, and came out 0.96 eV above the valence-band top and 3.36 eV below the conduction-band bottom. No negative state was found to be stable in the gap.", "Counting from the valence-band top, the study from r²SCAN's energies, in HSE06's gap of 3.3 eV, has (+1/0) at 0.25 eV. That puts (+1/0) 3.06 eV below HSE06's conduction-band bottom. That study's energy at a charge of +1 isn't plain r²SCAN's, whose self-interaction tends to spread a carrier. The trapped hole's energy is taken from its orbital, as calculated in the same structure without that carrier. Not all of that study's levels are settled.", "At a charge of 0, it has 6 O at 2.00 to 2.24 Å, where Ti had 6 O at 1.76 to 2.35 Å. At a charge of +1, with one unpaired electron and 76% of the atoms' spin on one O, it has 6 O at 2.01 to 2.24 Å, where Ti had 6 O at 1.76 to 2.35 Å. At a charge of +2, it has 6 O at 1.94 to 2.25 Å, where Ti had 6 O at 1.76 to 2.35 Å, and lies 0.3 Å off the site, and one O atom has moved 1.4 Å off its site, and two O have formed a bond of 1.44 Å.", "The defect's own relaxation in DD-RSH-CAM gained 0.17 eV at +2, 0.12 eV at +1 and 0.03 eV at 0.", "The following capture's numbers are only for information, and aren't settled, since its level isn't. At a charge of +1 the defect can capture an electron from the conduction-band bottom, which frees 3.36 eV. The atoms then move, by 2.2 amu^½ Å in mass-weighted distance, and give 1.00 eV to phonons, so the emission peaks at 2.36 eV. Of that relaxation, 0.20 eV is the correction for the cell's size, mostly for the ions' polarisation beyond it. The motion and its forces are only those within the cell. By the forces that set off that motion, the phonons' mean energy is 59 meV, and so the Huang–Rhys factor is 17. That makes the band 0.57 eV wide at half its height in the cold, and 0.63 eV at 300 K. The two states' parabolas cross 1.4 eV up, which is the classical barrier to capture without light. Any error in DD-RSH-CAM's gap passes into these energies.", "Where Zr has a partly filled d or f shell, its levels are less sure, since its starting structures and spins come from semilocal functionals, and a hybrid too can misplace such a shell. That near the valence-band top, and at so high a charge, (+2/+1) may not lie in the gap at all, given the error of the correction for the cell's size.", "The search can miss holes that are trapped on separate anions, and the hybrid was given a further start for them only where its notes say so, on one choice of atoms. So a state with several holes may lie lower than any here, by some tenths of an eV or more, which would move or add levels on the valence band's side.", "This Zr has no valence electron left to give once the defect's charge is 0, so at +2 the further holes are on the host's atoms."]}, "run_times": ["HSE06 single point, with a search for lower states, in our DFT code, 2 runs (60 atoms): 78 to 219 s each on 8 vCPUs (AMD EPYC).", "HSE06 relaxation, with a search for lower states, in our DFT code, 4 runs (60 atoms): 163 to 695 s each on 8 vCPUs (AMD EPYC, Intel Xeon).", "HSE06 band edges of the host in our DFT code (5 atoms): 8 s on 16 vCPUs (AMD EPYC).", "HSE06 relaxation of the host's own cell in our DFT code (5 atoms): 14 s on 8 vCPUs (AMD EPYC).", "HSE06 band edges of the host in our DFT code (5 atoms): 40 s on 8 vCPUs (Intel Xeon).", "DD-RSH-CAM single point, with a search for lower states, in our DFT code, 2 runs (60 atoms): 339 to 359 s each on 8 vCPUs (AMD EPYC, Intel Xeon).", "DD-RSH-CAM relaxation, with a search for lower states, in our DFT code, 4 runs (60 atoms): 299 to 1,414 s each on 8 vCPUs (AMD EPYC).", "DD-RSH-CAM band edges of the host in our DFT code (5 atoms): 9 s on 16 vCPUs (AMD EPYC).", "DD-RSH-CAM relaxation of the host's own cell in our DFT code (5 atoms): 21 s on 8 vCPUs (AMD EPYC).", "DD-RSH-CAM band edges of the host in our DFT code (5 atoms): 21 s on 8 vCPUs (AMD EPYC).", "HSE06 single point of a reference in our DFT code, 2 runs (2 atoms): 37 to 41 s each on 8 vCPUs (AMD EPYC).", "r²SCAN single point, with a search for lower states, in our DFT code, 3 runs (60 atoms): 29 to 42 s each on 8 vCPUs (AMD EPYC).", "r²SCAN single point of a reference in our DFT code, 2 runs (2 atoms): 6 to 8 s each on 8 vCPUs (AMD EPYC)."]}